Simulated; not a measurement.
{"property": "capture of carriers at a defect's level", "host": "α-Al₂O₃", "formula": "Al2O3", "space_group": "R-3c", "defect": "Rh on a site of Al", "symbol": "Rh_Al", "level": "(-2/-3)", "series": ["Capture at the levels of Rh_Al in α-Al₂O₃", "Capture at the (-2/-3) level of Rh_Al in α-Al₂O₃, alone and with a neighbouring defect", "Capture at the (-2/-3) level of defects on a site of Al in α-Al₂O₃", "Capture at the (-2/-3) level of Rh on a cation's site, in several hosts"], "method": "Every value is calculated by DFT, and not measured, in our plane-wave PAW DFT code. Each is under its method's name: the screened hybrid HSE06; DD-r²SCAN, which is r²SCAN with a share of 1/ε∞ = 0.322 of unscreened exact exchange; the middle-range hybrid HISS; or plain r²SCAN, whose gap is too narrow. The cell has 190 sites, on r²SCAN's lattice, with one mean-value k-point and smooth cutoffs centred on 510 eV (HSE06 and HISS) and 540 eV (DD-r²SCAN and r²SCAN). Each charge's start came from a search of many sites, shapes and spins in r²SCAN and HSE06. HSE06 relaxed those starts. To find two states that a downhill path joins, one charge's structure is then given the other charge and relaxed. Each method relaxed both states at those spins, and followed each along the line through the minima, with closed shells kept unpolarised. Lower electronic states were searched for at both minima's structures, and not at the other points. The points take a looser SCF tolerance than the default, which moved a test's energy by under 0.2 meV. Where the carrier leaves its orbital on the defect, the difference of the two curves is extended as a straight line. Levels have Kumagai and Oba's correction (Phys. Rev. B 89, 195205), and count from that method's own band edges. The ions beyond the cell are added, as a second vibration that a point charge displaces, to the relaxation energies, Huang–Rhys factors, light, barriers and cross-sections. Cross-sections follow Alkauskas, Yan and Van de Walle (Phys. Rev. B 90, 075202), on each method's anharmonic curves. All take HSE06's electron–phonon coupling with the bands within 26 meV of the edge, uncorrected for the cell's charge, and a point charge's Sommerfeld factor at HSE06's harmonic mean mass. That analysis is by our own code. There is no spin–orbit coupling, dispersion term, vibrational entropy or narrowing of the gap by vibrations.", "lab_check": {"result": "This kind missed most of the marks that were set before it was compared with measurements. Only its levels passed. The figures are HSE06's, mostly for Si, Ge and GaN, and no gate oxide or silicon nitride was checked.", "levels": "Passed in HSE06 and DD-r²SCAN, and missed in the other two. 55 of 57 were found, and missed by 0.13 eV on average (10% of the gap), and by up to 0.67. DD-r²SCAN's missed by 0.13, HISS's by 0.18 and r²SCAN's by 0.28. Differences within a host missed by 0.14 eV, which is 90% of their mean size, though those over 0.2 eV had the right sign in 93% of pairs. The only three in oxides (Ga₂O₃ and ZnO) were all about 0.4 eV too shallow (34 to 71% of their depth). HSE06's gaps of GaN and AlN are 8% too narrow, and the other hybrids' 5 to 16% too wide. Oxides' gaps may be further off.", "relaxation_energies": "Missed. 20 were too large by 0.17 eV on average (53% of the measured mean), as an offset and not a factor, and the other hybrids' were larger still. In GaN about 0.07 eV of that comes from how the measured ones are defined. Changes within a host were good to 28%, and those over 0.1 eV had the right sign in 96% of pairs. Ten phonon energies were 37% too low, largely as they leave out the ions beyond the cell.", "light": "Missed. All 16 energies were too low, by 0.45 eV on average (17%; DD-r²SCAN's missed by 12% and HISS's by 11%) and by up to 1.3 in ZnO, though changes over 0.2 eV within a host all had the right sign. Ten widths in GaN were within 11% on average, but their order was unreliable.", "cross_sections": "Missed badly. 30 of 44 got a value. The 16 that release under three times their relaxation energy were off by a median factor of 10, and by up to 10⁵. The other 14 were off by a median factor of about 6,000, and by up to 10¹⁰ or more, nearly all too low, as were all 7 at attractive centres.", "barriers": "Missed. The cross-sections' own had a value for only 11, which missed by 0.02 eV on average, or as much as their size. Of the 16 classical barriers on the curves, 8 were under 0.1 eV, and the rest were 0.12 to 2.3 eV. So a high barrier or a small cross-section here doesn't show that the real capture is slow."}, "known_error": "A random sample, of 69 levels of 25 defects, was repeated in HSE06 in a cell about twice as large, at one k-point. In gaps over 2 eV the levels moved by 0.3% of the gap on average, the relaxation energies by 1.5% of their mean and the barriers by 5% of theirs. In narrower gaps those were 1.3%, 7% and 27%, the last mostly in a few cases. Cross-sections typically moved under twofold, but at worst by over 10⁵ (in Ge). By the later, fuller set of those repeats, about one in nine distances between the minima, and one in seven Huang–Rhys factors, moved by 10% or more. Searching 26 crossings in all coordinates changed their barriers by about 20% of their mean, and lowered 5 by over 0.1 eV. In a small cell, VASP's HSE06 repeated 172 sums of the two relaxation energies to 0.3% of their mean in the wider gaps, and to 0.5% in the narrower. In one more it ended in another electronic state, and was 55% higher. A barrier that rests on an extended curve is rough. Searching 47 defects again, with three times the random moves, found a state that was over 0.1 eV lower at 5 of their 154 stable charges (3%), all in oxides.", "definitions": "Q is the mass-weighted distance along the straight line from the higher charge's minimum (x = 0) to the lower's (x = 1). A charge's relaxation energy is its energy at the other's structure above its own minimum. Its phonon energy is from the cell's curvature along Q about that minimum, and its Huang–Rhys factor counts the phonons in its relaxation. A barrier on the curves is the least classical energy at which the two states meet, with the carrier at its band's edge. Tunnelling or a crossing off the line can make a real activation energy far lower, and a repulsive centre's field adds to it. Marcus's is (released − λ)²/4λ, for the mean relaxation energy λ, where the two are within twofold. A capture is inverted if it releases more than the final charge's relaxation energy. Light's energies are vertical ones, between the level and that band's edge. They're given where they lie in the gap and both charges keep the carrier on the defect, and don't show that it glows. A width is at half height, for a Gaussian. It takes one vibration along the line for all those in the cell, and so is narrower than they would give wherever soft and stiff ones both take part. A cross-section is for direct capture by many phonons alone, into one final structure, and is the coefficient over √(3kT/m), with the density-of-states mass. It leaves out capture through excited or hydrogen-like states, other vibrations, Auger capture and light, so a real one can be far larger. The carrier is taken to be in its band, though many oxides trap holes by themselves. A host's atom between the sites, with an empty site beside it, has sometimes just swung aside by about 1 Å, with its bonds whole. A small v is a vacancy.", "notes_with_values_in_HSE06_unless_they_name_another_method": ["Some of these results are doubtful; see the notes after them."], "band_gap_eV": {"HSE06": 8.11, "DD-r²SCAN": 10.15, "HISS": 9.45, "r²SCAN": 7.15}, "level_above_valence_band_eV": {"HSE06": 7.95, "DD-r²SCAN": 9.36, "HISS": 8.91, "r²SCAN": 7.15}, "distance_between_the_minima_u½Å": {"HSE06": 7.8, "DD-r²SCAN": 7.56, "HISS": 7.53, "r²SCAN": 7.85}, "longest_move_of_an_atom_Å": {"HSE06": 0.87, "DD-r²SCAN": 0.93, "HISS": 0.92, "r²SCAN": 0.85}, "part_of_each_relaxation_energy_from_ions_beyond_the_cell_eV": 0.39, "states": [{"charge": -2, "net_spin_μB": 2, "structure_in_HSE06": "One Rh lies on a 6-fold site of Al, with 6 O at 2.13 to 2.27 Å and 4 Al at 2.66 to 2.75 Å.", "relaxation_energy_eV": {"HSE06": 2.84, "DD-r²SCAN": 2.99, "HISS": 2.97, "r²SCAN": 2.84}, "phonon_energy_meV": {"HSE06": 33, "DD-r²SCAN": 35, "HISS": 35, "r²SCAN": 32}, "Huang_Rhys_factor": {"HSE06": 78.0, "DD-r²SCAN": 77.0, "HISS": 77.0, "r²SCAN": 80.0}}, {"charge": -3, "net_spin_μB": 1, "structure_in_HSE06": "One Rh lies 0.68 Å from a 6-fold site of Al, with 4 O at 2.05 to 2.56 Å and 1 Al at 2.28 Å. Of the host's other atoms, these have drawn apart: O–Al from 1.97 to 2.75 Å, Al–O from 1.97 to 2.76 Å and Al–O from 1.97 to 2.75 Å.", "relaxation_is_a_rough_one_from_an_extended_curve_in": "HSE06 and r²SCAN", "relaxation_energy_eV": {"HSE06": 2.16, "DD-r²SCAN": 2.11, "HISS": 2.04, "r²SCAN": 2.18}, "phonon_energy_meV": {"HSE06": 43, "DD-r²SCAN": 47, "HISS": 45, "r²SCAN": 42}, "Huang_Rhys_factor": {"HSE06": 45.0, "DD-r²SCAN": 41.0, "HISS": 40.0, "r²SCAN": 47.0}}], "electron_capture": {"reaction": "Rh_Al(-2) + e⁻ → Rh_Al(-3)", "centre": "repulsive", "energy_released_eV": {"HSE06": 0.17, "DD-r²SCAN": 0.79, "HISS": 0.54, "r²SCAN": 0.0}, "Marcus's_barrier_eV": {"HSE06": 0.55, "DD-r²SCAN": 0.31, "HISS": 0.39, "r²SCAN": 0.63}, "absorbed_light_that_frees_the_carrier_eV": {"HSE06": 3.01, "DD-r²SCAN": 3.78, "HISS": 3.5, "r²SCAN": 2.84}, "direct_multiphonon_cross_section_at_300_K_cm²": {"HSE06": "under 1e-24", "DD-r²SCAN": "under 1e-24", "HISS": "under 1e-24", "r²SCAN": "under 1e-24"}, "in_HSE06": {"coupling_eV_per_u½Å": 0.0055, "coupling_taken_at": "Rh_Al(-3)", "Sommerfeld_factor_at_300_K": 0.00023}}, "hole_capture": {"reaction": "Rh_Al(-3) + h⁺ → Rh_Al(-2)", "centre": "attractive", "energy_released_eV": {"HSE06": 7.95, "DD-r²SCAN": 9.36, "HISS": 8.91, "r²SCAN": 7.15}, "barrier_on_the_curves_eV": {"HSE06": "over 2.5", "DD-r²SCAN": "over 2.5", "HISS": "over 2.5", "r²SCAN": "over 2.5"}, "Marcus's_barrier_eV": {"HSE06": "over 2.5", "DD-r²SCAN": "over 2.5", "HISS": "over 2.5", "r²SCAN": 2.14}, "emitted_light_eV": {"HSE06": 5.11, "DD-r²SCAN": 6.37, "HISS": 5.94, "r²SCAN": 4.31}, "its_width_at_0_K_eV": {"HSE06": 0.58, "DD-r²SCAN": 0.6, "HISS": 0.59, "r²SCAN": 0.59}, "doubts_on_the_cross_section": "The coupling along the line is very weak, as it is where symmetry forbids it, so other vibrations, or a band just past the edge, may carry the capture. An attractive centre often captures much faster through its hydrogen-like states.", "direct_multiphonon_cross_section_at_300_K_cm²": {"HSE06": "under 1e-24", "DD-r²SCAN": "under 1e-24", "HISS": "under 1e-24", "r²SCAN": "under 1e-24"}, "in_HSE06": {"coupling_eV_per_u½Å": 0.0026, "coupling_taken_at": "Rh_Al(-3)", "Sommerfeld_factor_at_300_K": 46.0}}, "agreement_between_methods": {"the_level_lies": {"in the gap's upper half": "HSE06, DD-r²SCAN, HISS and r²SCAN"}, "the_lower_barrier_on_the_curves_is": {"the electron's": "HSE06, DD-r²SCAN, HISS and r²SCAN"}, "the_electron's_capture_is": {"not inverted": "HSE06, DD-r²SCAN, HISS and r²SCAN"}, "the_hole's_capture_is": {"inverted": "HSE06, DD-r²SCAN, HISS and r²SCAN"}, "range_of_λ_among_the_hybrids_as_percent_of_its_mean": 2}, "atoms_in_HSE06": {"orbital_that_takes_the_carrier": "By Löwdin's projections at x = 0.5 and one k-point, which can make like atoms differ, it has 81% on Rh1 (mostly d), and 0% on the half of the atoms that is furthest from the defect.", "bonds_and_near_distances_that_change_most_Å_from_-2_to_-3": ["Al1–O9 1.993 → 2.763", "Al1–O8 1.994 → 2.748", "O7–Al1 1.993 → 2.745", "O4–Rh1 2.265 → 2.704", "O5–Rh1 2.266 → 2.701", "O6–Rh1 2.266 → 2.560"], "columns": "atom | place at x = 0, in Å from the defect's middle | move to x = 1, in Å | moments at x = 0 and 1, in μB | Bader charges likewise", "nearest_atoms": ["Rh1 | 0.00 0.00 0.00 | -0.14 0.01 0.56 | 1.59 0.82 | 0.58 -0.10", "O1 | -0.85 1.76 0.83 | -0.02 0.14 -0.07 | 0.05 0.03 | -1.66 -1.65", "O2 | 1.96 -0.14 0.83 | 0.01 0.01 -0.04 | 0.05 0.05 | -1.66 -1.65", "O3 | -1.10 -1.62 0.83 | -0.02 -0.17 -0.10 | 0.05 0.02 | -1.66 -1.65", "O4 | 0.76 1.41 -1.60 | 0.01 -0.04 0.01 | 0.06 0.00 | -1.67 -1.71", "O5 | 0.84 -1.36 -1.60 | -0.05 0.01 0.02 | 0.06 0.00 | -1.67 -1.71", "O6 | -1.60 -0.05 -1.60 | 0.04 0.02 0.04 | 0.06 0.02 | -1.67 -1.70", "Al1 | 0.00 0.00 3.71 | -0.02 0.00 -0.87 | 0.00 -0.01 | 2.58 2.50", "O7 | -0.72 1.26 5.08 | -0.03 0.06 0.06 | 0.00 0.00 | -1.73 -1.71", "O8 | -0.73 -1.26 5.08 | -0.03 -0.06 0.06 | 0.00 0.00 | -1.73 -1.71", "O9 | 1.46 0.00 5.08 | 0.07 0.00 0.06 | 0.00 0.00 | -1.73 -1.71"]}, "curves_in_HSE06": {"columns": "x | Q in u½Å | the cell's energy in eV above its own minimum, of Rh_Al(-2) | of Rh_Al(-3). Brackets mark a point that the curve leaves out, as one charge's electrons are changing their state there or before it, and a dash one that wasn't obtained.", "points": ["-0.48 | -3.75 | 2.627 | (3.755)", "-0.37 | -2.87 | 1.427 | (2.565)", "-0.25 | -1.99 | 0.628 | (1.775)", "-0.15 | -1.15 | 0.194 | (1.345)", "0.00 | 0.00 | 0.000 | (1.151)", "0.12 | 0.98 | 0.107 | (1.248)", "0.25 | 1.95 | 0.371 | 1.293", "0.38 | 2.93 | 0.713 | 1.175", "0.50 | 3.90 | 1.062 | 1.002", "0.62 | 4.88 | 1.379 | 0.749", "0.75 | 5.85 | 1.665 | 0.437", "0.88 | 6.83 | 1.979 | 0.142", "1.00 | 7.80 | 2.445 | 0.000", "1.13 | 8.84 | 3.346 | 0.271", "1.19 | 9.29 | 3.975 | 0.632", "1.27 | 9.89 | 5.131 | 1.451", "1.34 | 10.43 | 6.640 | 2.665"]}, "host_crystal": {"primitive_cell_Å": ["-4.7596 0.0000 0.0000", "2.3798 -4.1219 0.0000", "-2.3798 1.3740 4.3321"], "supercell_matrix": [[-2, -3, -1], [0, 2, -1], [3, 0, -1]], "nearest_image_Å": 12.7, "means_over_directions_in_r²SCAN": {"optical_permittivity": 3.1, "static_permittivity": 10.1, "mean_longitudinal_optical_phonon_meV": 108}, "masses_of_one_band_and_valley_in_HSE06": {"electron": {"density_of_states": 0.38, "harmonic_mean": 0.38}, "hole": {"density_of_states": 2.1, "harmonic_mean": 0.9}}}, "notes_on_the_results": {"notes_with_values_in_HSE06_unless_they_name_another_method": ["Rh_Al(-3) is never the lowest charge (a negative U), by at least 0.29 eV: -2 and -4 are equal at 7.66 eV from the valence band's edge.", "At the other charge's structure Rh_Al(-3) has a lower electronic state than the one whose values are given: by 0.35 eV in DD-r²SCAN (net spin 3 μB) and 0.13 eV in HISS (net spin 3 μB).", "In HSE06, DD-r²SCAN, HISS and r²SCAN an atom moves by over 0.6 Å, so one straight vibration describes the change only roughly."]}, "run_times": ["HSE06 relaxation and search for lower electronic states in our DFT code, 3 runs (190 atoms): 19 to 30 s each on one H100.", "HSE06 in our DFT code: both charges' relaxations, the points of both curves, and the searches for lower electronic states (190 atoms): 366 s on one H100.", "HSE06 relaxation of the perfect supercell, and band edges in the primitive cell, in our DFT code (190 atoms): 22 s on one H200.", "HSE06 electron–phonon couplings with the band edges in our DFT code (190 atoms): 90 s on one H100.", "DD-r²SCAN in our DFT code: both charges' relaxations, the points of both curves, and the searches for lower electronic states (190 atoms): 383 s on one H100.", "DD-r²SCAN relaxation of the perfect supercell, and band edges in the primitive cell, in our DFT code (190 atoms): 14 s on one H200.", "HISS in our DFT code: both charges' relaxations, the points of both curves, and the searches for lower electronic states (190 atoms): 324 s on one H100.", "HISS relaxation of the perfect supercell, and band edges in the primitive cell, in our DFT code (190 atoms): 28 s on one H200.", "r²SCAN in our DFT code: both charges' relaxations, the points of both curves, and the searches for lower electronic states (190 atoms): 812 s on 32 vCPUs (AMD EPYC).", "r²SCAN relaxation of the perfect supercell, and band edges in the primitive cell, in our DFT code (190 atoms): 12 s on 32 vCPUs (AMD EPYC)."]}